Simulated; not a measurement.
{"material": "amorphous SiO₂/largely crystalline HfO₂ with an oxide layer of 75% Be and 25% Ca", "family": "dipole layers between amorphous silica and largely crystalline hafnia", "design": {"dopant": "Be", "codopant": "Ca", "share": 25}, "added_cations_1e14_per_cm2": {"Be": 5.44, "Ca": 1.81}, "method": "Learned potentials made this structure. NEP89 quenched the two films, and PET-MAD relaxed them, and then, with every mass set to 25 u, melted the middle of the stack at 5000 K, held it at 3200 K for 4.5 ps, cooled it to 1400 K in 9 ps and then to 100 K, and relaxed it. r²SCAN at 500 eV (PAW, Γ point, dipole correction) then relaxed it for up to 12 steps, towards 0.12 eV/Å. Atoms tagged 0 stayed where the potentials put them, and those tagged 2 moved as one body. The undoped stacks' and crystalline oxides' values were calculated beforehand in the DFT code, with the same PAW files. A threshold shift is the vacuum step of a blank, which is the same stack with a layer of HfO₂, less this stack's.", "check_against_measurements": "This method missed its check: for six elements, differences between mean shifts were 0.32 V off, where 0.25 was allowed and predicting no change gives 0.44. That supports a large change's direction, and not its size. The other quantities are unchecked. No measured shift was compared for Be. No measured shift was compared for Ca.", "limits": "There is no silicon channel, gate metal or fixed charge, and the layer was put at the interface by hand. The potentials have no explicit long-range electrostatics. PET-MAD's energies favour large dipoles more than r²SCAN's do, so it probably exaggerates differences between layers. The slab's free faces can set its gap. The melt's height is fixed by an assumed volume for each oxide, which the added thickness mostly repeats.", "note": "This is one small glass. Its step scatters from glass to glass by 0.6 to 1.2 V, depending on the layer, so only the mean of many is a prediction. A state's shares are as the DFT code divides it among the atoms, and another division would give other shares.", "zero_of_the_shifts": "The blank only adds HfO₂ to HfO₂, which should shift nothing, yet its vacuum step lies 0.26 ± 0.05 V from that of the stack with no layer, for an unknown cause. So the zero of these shifts is unsure by about that much, and those from the blank were mostly more negative than the measured ones. This layer's mean shift is negative from the blank and positive from the stack with no layer, so the calculation doesn't show which way it moves a threshold.", "threshold_shift_of_all_cells_V": {"mean": -0.222, "standard_error": 0.069, "cells": 128, "mean_from_the_stack_with_no_layer": 0.042}, "r2SCAN": {"vacuum_step_hafnia_less_silica_eV": -2.679, "slab_gap_eV": 2.636, "highest_filled_state_shares": {"O": 0.92, "Si": 0.03, "Hf": 0.0, "Be": 0.01, "Ca": 0.03}, "lowest_empty_state_shares": {"O": 0.39, "Si": 0.0, "Hf": 0.61, "Be": 0.0, "Ca": 0.0}, "threshold_shift_V": 1.13, "largest_force_left_eV_per_angstrom": 0.256, "dopants": {"Be": {"effective_coordination_number": 3.09, "oxygen_bond_angstrom": 1.586, "share_of_its_oxygens_on_Si": 0.62, "share_of_its_oxygens_on_Hf": 0.5}, "Ca": {"effective_coordination_number": 5.51, "oxygen_bond_angstrom": 2.369, "share_of_its_oxygens_on_Si": 0.38, "share_of_its_oxygens_on_Hf": 0.69}}, "Si_O_Si_bridges": 40, "oxygens_on_one_Si": 16, "O_O_bonds": 0}, "structure_from_the_learned_potentials": {"cell_angstrom": [10.5, 10.5, 28.0], "elements": "O O Si O O O O O O O Si O O O Si Si O O Si Si O O Si Si O O Si O Si Si O Si Si Si Si Si O Si Si O Si O Si O O O O O Si O O O O O O Si O O O O O O O Si O O Si O O O O O Hf O O Hf O O O O O Hf Hf Hf O Hf O O O O Hf O O O Hf O O Hf Hf O O O O O O O Hf O O O Hf Hf Hf O O O O O O O O Hf O O O Hf Hf Hf O Hf O Hf O O Hf O O O O Hf Hf Hf O O Be Be Be Be Be O O O Ca Be O O O Ca O O", "tags": "0101110100101101000010010111110001110000000001010000111101111101111110002112122122111122222122111122112112122111211221212211211212222112112212211111111111111111", "positions_angstrom": [[8.918, 8.432, 8.469], [3.568, 5.275, 17.117], [9.775, 1.052, 7.235], [7.566, 9.936, 10.133], [9.629, 8.595, 11.005], [5.375, 0.483, 11.193], [4.837, 8.443, 8.067], [2.156, 6.938, 10.691], [6.283, 1.078, 8.683], [0.777, 1.049, 6.648], [5.405, 4.673, 13.318], [5.702, 6.305, 5.638], [0.604, 0.308, 11.086], [4.995, 6.547, 10.06], [7.134, 6.383, 6.511], [0.453, 1.49, 10.003], [3.78, 4.45, 5.383], [2.109, 9.531, 5.523], [1.842, 8.138, 6.364], [5.511, 2.351, 8.037], [3.87, 4.292, 13.832], [2.535, 3.349, 7.337], [4.111, 5.93, 6.034], [9.476, 4.144, 10.445], [6.579, 3.515, 7.814], [7.688, 2.211, 13.412], [4.184, 9.908, 11.398], [6.961, 2.539, 16.723], [1.627, 5.448, 10.785], [8.344, 8.537, 10.013], [4.159, 5.885, 7.658], [8.142, 3.76, 7.536], [2.794, 3.078, 8.906], [10.267, 9.74, 11.934], [7.367, 3.006, 12.062], [0.834, 2.104, 15.603], [8.94, 2.442, 6.936], [2.239, 0.499, 6.221], [9.228, 8.556, 6.878], [8.087, 7.658, 6.109], [5.133, 6.892, 8.501], [8.111, 5.044, 6.511], [3.501, 2.99, 6.073], [4.367, 2.756, 9.106], [4.866, 2.257, 6.563], [0.008, 5.367, 10.434], [2.849, 6.98, 5.715], [8.403, 4.209, 11.673], [3.508, 9.333, 8.396], [3.264, 0.193, 7.502], [6.653, 6.576, 8.053], [2.259, 8.384, 7.933], [7.284, 7.494, 10.769], [1.067, 0.664, 14.783], [3.125, 10.265, 12.529], [3.815, 9.111, 15.624], [0.204, 7.961, 6.421], [2.362, 4.355, 9.791], [7.449, 1.985, 10.804], [5.56, 6.18, 12.639], [4.914, 8.476, 11.817], [10.328, 2.782, 10.708], [8.663, 4.085, 9.047], [6.646, 0.734, 10.219], [3.482, 9.71, 9.95], [2.005, 3.105, 15.094], [5.772, 7.165, 11.332], [1.908, 1.814, 9.404], [9.735, 2.399, 15.551], [9.102, 10.183, 6.626], [2.8, 1.732, 5.29], [9.939, 0.973, 8.855], [10.487, 8.012, 22.283], [0.82, 2.127, 17.351], [8.804, 5.154, 19.054], [6.987, 2.764, 22.286], [6.882, 5.29, 17.138], [1.74, 4.057, 22.657], [3.487, 1.289, 20.896], [3.805, 10.231, 16.839], [10.486, 9.263, 20.7], [3.487, 2.763, 22.283], [5.154, 1.371, 17.387], [10.478, 9.036, 18.457], [1.77, 4.737, 19.076], [10.424, 4.04, 18.519], [8.737, 1.618, 22.71], [3.487, 6.54, 20.898], [6.988, 6.539, 20.897], [8.736, 9.307, 22.658], [8.738, 5.426, 21.185], [6.851, 10.473, 17.068], [10.488, 6.541, 20.894], [1.736, 1.616, 22.708], [3.483, 9.061, 18.608], [9.227, 10.431, 12.948], [2.514, 9.063, 14.738], [8.721, 1.299, 16.995], [3.487, 8.013, 22.285], [5.237, 1.617, 22.709], [3.238, 2.078, 17.978], [8.351, 0.262, 15.121], [10.487, 1.29, 20.897], [6.694, 7.909, 16.811], [3.746, 7.772, 16.608], [5.238, 6.867, 22.71], [5.269, 6.445, 17.437], [6.986, 9.262, 20.701], [10.486, 4.014, 20.703], [5.183, 7.912, 18.841], [7.02, 9.229, 15.358], [10.203, 9.408, 14.965], [6.988, 8.012, 22.284], [0.315, 7.924, 16.279], [5.434, 2.779, 18.768], [5.233, 4.057, 22.658], [8.734, 4.059, 22.66], [4.733, 2.476, 15.652], [6.987, 1.29, 20.898], [8.837, 2.71, 18.451], [8.74, 6.866, 22.71], [5.237, 0.176, 21.185], [8.791, 7.979, 18.442], [5.243, 5.235, 19.094], [3.487, 4.013, 20.7], [7.134, 3.899, 18.525], [7.062, 9.093, 18.629], [1.736, 0.177, 21.182], [5.871, 3.636, 12.167], [5.237, 5.427, 21.185], [5.236, 9.307, 22.658], [8.736, 0.178, 21.184], [6.987, 4.012, 20.702], [1.782, 7.927, 18.442], [3.611, 3.937, 18.645], [1.735, 9.307, 22.656], [5.175, 10.475, 19.049], [0.201, 5.253, 16.967], [3.487, 9.261, 20.7], [10.487, 2.763, 22.286], [1.771, 6.477, 16.558], [1.736, 5.427, 21.185], [1.736, 6.866, 22.71], [8.673, 10.483, 19.009], [8.525, 1.041, 13.743], [3.553, 3.179, 14.926], [1.919, 1.319, 18.101], [6.162, 3.212, 15.487], [2.068, 10.148, 13.656], [1.766, 0.013, 18.953], [8.584, 8.158, 14.817], [6.29, 4.476, 14.645], [2.489, 7.464, 12.738], [2.344, 4.86, 13.732], [10.1, 10.243, 16.884], [1.804, 5.049, 12.357], [2.085, 6.08, 14.715], [8.768, 6.543, 16.609], [5.152, 9.239, 14.738], [0.767, 9.096, 13.091]]}, "structure_after_r2SCAN": {"cell_angstrom": [10.5, 10.5, 28.0], "elements": "O O Si O O O O O O O Si O O O Si Si O O Si Si O O Si Si O O Si O Si Si O Si Si Si Si Si O Si Si O Si O Si O O O O O Si O O O O O O Si O O O O O O O Si O O Si O O O O O Hf O O Hf O O O O O Hf Hf Hf O Hf O O O O Hf O O O Hf O O Hf Hf O O O O O O O Hf O O O Hf Hf Hf O O O O O O O O Hf O O O Hf Hf Hf O Hf O Hf O O Hf O O O O Hf Hf Hf O O Be Be Be Be Be O O O Ca Be O O O Ca O O", "tags": "0101110100101101000010010111110001110000000001010000111101111101111110002112122122111122222122111122112112122111211221212211211212222112112212211111111111111111", "positions_angstrom": [[8.918, 8.432, 8.469], [4.119, 5.255, 16.805], [9.775, 1.052, 7.235], [7.699, 9.997, 10.072], [9.693, 8.591, 11.001], [5.528, 0.49, 11.177], [4.837, 8.443, 8.067], [2.179, 6.929, 10.636], [6.283, 1.078, 8.683], [0.777, 1.049, 6.648], [5.63, 4.784, 13.226], [5.702, 6.305, 5.638], [0.765, 0.258, 10.968], [5.022, 6.566, 10.068], [7.134, 6.383, 6.511], [0.501, 1.47, 9.956], [3.78, 4.45, 5.383], [2.109, 9.531, 5.523], [1.842, 8.138, 6.364], [5.511, 2.351, 8.037], [4.128, 4.4, 13.733], [2.535, 3.349, 7.337], [4.111, 5.93, 6.034], [9.534, 4.119, 10.42], [6.579, 3.515, 7.814], [7.689, 2.274, 13.538], [4.282, 9.996, 11.339], [7.437, 2.516, 16.408], [1.667, 5.439, 10.783], [8.413, 8.574, 10.003], [4.159, 5.885, 7.658], [8.142, 3.76, 7.536], [2.794, 3.078, 8.906], [10.32, 9.813, 11.842], [7.459, 3.027, 12.066], [1.237, 2.199, 15.427], [8.94, 2.442, 6.936], [2.239, 0.499, 6.221], [9.228, 8.556, 6.878], [8.087, 7.658, 6.109], [5.133, 6.892, 8.501], [8.111, 5.044, 6.511], [3.501, 2.99, 6.073], [4.367, 2.756, 9.106], [4.866, 2.257, 6.563], [0.05, 5.35, 10.441], [2.849, 6.98, 5.715], [8.543, 4.18, 11.724], [3.508, 9.333, 8.396], [3.264, 0.193, 7.502], [6.653, 6.576, 8.053], [2.259, 8.384, 7.933], [7.313, 7.585, 10.752], [1.494, 0.759, 14.648], [3.308, 10.531, 12.455], [4.235, 9.115, 15.342], [0.204, 7.961, 6.421], [2.384, 4.338, 9.806], [7.56, 1.991, 10.841], [5.73, 6.297, 12.611], [4.901, 8.519, 11.78], [10.386, 2.76, 10.679], [8.663, 4.085, 9.047], [6.764, 0.764, 10.186], [3.528, 9.76, 9.935], [2.378, 3.218, 14.888], [5.814, 7.25, 11.288], [1.934, 1.798, 9.343], [10.148, 2.458, 15.403], [9.102, 10.183, 6.626], [2.8, 1.732, 5.29], [9.939, 0.973, 8.855], [11.022, 8.04, 21.984], [1.336, 2.225, 17.162], [9.326, 5.173, 18.777], [7.522, 2.793, 21.986], [7.432, 5.33, 16.867], [2.275, 4.086, 22.358], [4.022, 1.317, 20.597], [4.277, 10.247, 16.549], [11.021, 9.292, 20.4], [4.022, 2.791, 21.984], [5.641, 1.403, 17.025], [11.06, 9.002, 18.227], [2.304, 4.848, 18.731], [10.931, 4.019, 18.251], [9.272, 1.647, 22.411], [4.022, 6.568, 20.599], [7.523, 6.567, 20.598], [9.271, 9.336, 22.358], [9.273, 5.455, 20.886], [7.312, 10.449, 16.738], [11.023, 6.57, 20.595], [2.271, 1.645, 22.409], [4.051, 9.078, 18.32], [9.174, 10.69, 12.523], [2.834, 9.124, 14.566], [9.14, 1.267, 16.814], [4.022, 8.041, 21.986], [5.772, 1.645, 22.41], [3.75, 2.102, 17.681], [8.927, 0.243, 14.922], [11.022, 1.319, 20.598], [7.202, 7.922, 16.483], [4.224, 7.787, 16.339], [5.773, 6.895, 22.41], [5.806, 6.45, 17.1], [7.521, 9.291, 20.402], [11.021, 4.042, 20.404], [5.729, 7.908, 18.538], [7.515, 9.234, 15.029], [10.782, 9.364, 14.969], [7.524, 8.04, 21.985], [0.833, 7.934, 16.313], [5.941, 2.803, 18.446], [5.768, 4.086, 22.359], [9.269, 4.087, 22.36], [5.184, 2.379, 15.262], [7.522, 1.318, 20.598], [9.318, 2.736, 18.194], [9.275, 6.895, 22.411], [5.772, 0.205, 20.885], [9.292, 8.04, 18.216], [5.764, 5.264, 18.789], [4.022, 4.041, 20.4], [7.639, 3.921, 18.214], [7.555, 9.104, 18.33], [2.271, 0.206, 20.883], [5.996, 3.705, 12.073], [5.772, 5.456, 20.886], [5.772, 9.335, 22.359], [9.271, 0.206, 20.885], [7.522, 4.04, 20.402], [2.374, 7.904, 18.297], [4.152, 3.951, 18.352], [2.27, 9.336, 22.356], [5.697, 10.495, 18.751], [0.649, 5.22, 16.717], [4.022, 9.29, 20.401], [11.022, 2.791, 21.986], [2.284, 6.387, 16.526], [2.271, 5.456, 20.886], [2.271, 6.895, 22.41], [9.077, 10.566, 18.724], [8.749, 1.12, 13.612], [3.954, 3.18, 14.7], [2.44, 1.333, 17.812], [6.763, 3.015, 14.907], [2.364, 10.352, 13.59], [2.303, 0.035, 18.672], [9.164, 8.183, 14.688], [6.597, 4.544, 14.482], [2.558, 7.469, 12.637], [2.566, 4.859, 13.708], [10.673, 10.328, 16.77], [1.903, 5.065, 12.364], [2.401, 6.162, 14.645], [9.282, 6.552, 16.397], [5.594, 9.223, 14.484], [0.865, 9.23, 13.004]]}, "run_times": ["melt and quench of 2 cells with the learned potential PET-MAD, 64 runs (160 atoms): 3,147 to 11,234 s each on 4 vCPUs (AMD EPYC, Intel Xeon).", "r²SCAN relaxation, 128 runs (160 atoms): 100 to 1,109 s each on 16 vCPUs (AMD EPYC, Intel Xeon).", "HSE06 single point, 4 runs (160 atoms): 388 to 697 s each on 16 vCPUs (AMD EPYC, Intel Xeon)."]}